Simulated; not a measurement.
{"formula": "Ti2FeIr2CuAl2", "space_group": "P-4m2", "property": "orbital make-up of the electronic states", "method": {"name": "r²SCAN, with Löwdin's projections of the states", "program": "our DFT code", "known_error": "In our tests on 61 crystals, our DFT code and VASP agreed within 0.05 eV on a centre and 1 point on a share nine times in ten, but another choice of orbitals often changes a share by 10 to 60% of itself, and typically moves a centre by 0.1 eV, or by 0.3 for an early metal's d and 0.7 for a metal's p."}, "notes": ["Our DFT code projects the states on free atoms' orbitals, made orthogonal by Löwdin's method, and our own script averages over energy, so counts and shares are approximate.", "A shell's centre is the mean energy of the middle 80% of its filled states, over all its element's atoms, and its marks are the means around their 10% and 90% points. Its count includes its share of the bonds, so a formally empty shell has one too.", "Energies are from the Fermi level, and states are counted down to −12 eV, or −17 for Ti 3d and Al 3p. A shell may have gaps between its marks, so its centre is a mean and needn't be a level. Weight in a distant band can pull a mark far out, and the centre too.", "Densities of states are of both spins, and are converged to about 5%, except beside narrow peaks and in dips. Those at the Fermi level are averaged over about 0.1 eV, so beside a steep edge they take in its tail.", "The rest of the states lies in shells that aren't named, such as most elements' outer s, or in no orbital, as between the atoms. Most metals' empty p shells aren't projected on, so their neighbours' counts and shares take in part of that weight.", "These states are calculated without spin–orbit coupling, which would split Ir 5d.", "The remaining notes are on the crystal's structure and ground state.", "r²SCAN puts the magnetic metals Cr, Fe and Co too low in energy beside many of their compounds, so one that has been made can seem unstable, most of all where that element is among its competing phases.", "r²SCAN can give a metal moments that are too large, or that the real one lacks, and can choose the wrong order."], "values": {"filled_shells": {"Ti 3d": {"electrons_per_atom": 2.9, "centre_eV": -2.62, "lower_mark_eV": -5.5, "upper_mark_eV": -0.6}, "Fe 3d": {"electrons_per_atom": 6.9, "centre_eV": -1.89, "lower_mark_eV": -4.0, "upper_mark_eV": -0.5}, "Ir 5d": {"electrons_per_atom": 8.1, "centre_eV": -3.59, "lower_mark_eV": -5.3, "upper_mark_eV": -1.7}, "Cu 3d": {"electrons_per_atom": 9.7, "centre_eV": -3.64, "lower_mark_eV": -4.8, "upper_mark_eV": -2.4}, "Al 3p": {"electrons_per_atom": 2.6, "centre_eV": -3.88, "lower_mark_eV": -6.6, "upper_mark_eV": -0.9}}, "states_at_the_fermi_level_per_eV_per_atom": 0.47, "mean_states_per_eV_per_atom_in_ranges_from_the_fermi_level": {"−1.5 to 0 eV": 0.67, "−0.3 to 0 eV": 0.48, "0 to 0.3 eV": 0.48, "0 to 1.5 eV": 0.46}, "shares_at_the_fermi_level_percent": {"Ti 3d": 27, "Fe 3d": 24, "Ir 5d": 19, "Al 3p": 15, "Cu 3d": 5, "the rest": 10}, "states_at_the_fermi_level_per_eV_per_atom_of_its_element": {"Ti 3d": 0.51, "Fe 3d": 0.88, "Ir 5d": 0.36, "Cu 3d": 0.18, "Al 3p": 0.28}}, "structure": {"cell": {"a": 4.251, "c": 6.061}, "sites": [["Ti", "2g", 0, 0.5, 0.2428], ["Fe", "1a", 0, 0, 0], ["Ir", "1b", 0.5, 0.5, 0], ["Ir", "1d", 0, 0, 0.5], ["Cu", "1c", 0.5, 0.5, 0.5], ["Al", "2g", 0, 0.5, 0.7508]], "relaxed_in": "r²SCAN", "starting_structure": "a calculated one from the Open Quantum Materials Database"}, "ground_state": {"method": "r²SCAN", "program": "our DFT code", "energy_above_hull_meV_per_atom": 2, "magnetic_order": "antiferromagnetic"}, "notes_on_the_results": {"notes": ["Within 1.5 eV of the Fermi level the density of states, per eV and atom and averaged over about 0.1 eV, is highest (1.09) at the upper end of that range. Within 1.5 eV of the Fermi level it is lowest (0.16) at +0.95 eV."]}, "run_times": {"this_property": ["Our DFT code, r²SCAN single point with density of states, 2 runs (16 atoms, 11×11×11 k-mesh for the density of states, spin-polarised): 1.8 min (6×6×6 k-mesh) and 3.2 min (9×9×9 k-mesh) on 16 vCPUs (AMD EPYC)."]}}